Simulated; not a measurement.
{"title": "On bare α-Al₂O₃(0001), one Al atom takes 3 OiPr", "sort": "removal by an acid", "process": "A model of a step in thermal atomic layer etching. Materials and reagents are varied systematically, so this pair needn't be a known or workable etch.", "surface": "bare α-Al₂O₃(0001). The reacting atom is one of the top Al atoms, chosen for its low coordination. It starts with 3 O as neighbours.", "notation": "Each energy is that of its equation's right side less the left, so it's negative where energy is released. What isn't in square brackets is a gas. OiPr is isopropoxide.", "series": [{"series": "On oxides, a metal atom takes 3 OiPr", "what_changes": "the surface", "here": "bare α-Al₂O₃(0001)"}, {"series": "On bare α-Al₂O₃(0001), one Al atom takes 3 of an anionic ligand", "what_changes": "the ligand", "here": "OiPr"}, {"series": "On bare α-Al₂O₃(0001), one Al atom takes one OiPr after another", "what_changes": "their number", "here": 3}, {"series": "On oxides, a metal atom takes as many OiPr as its valence", "what_changes": "the surface", "here": "bare α-Al₂O₃(0001)"}], "method": {"slab": "The slab was cut from the bulk crystal, with 4 Al–O₃–Al layers, of which the lowest is held. Its back is bare and relaxed. For this record DFT relaxed all but the 35 held atoms of the slab's 140 (Al₅₆O₈₄), in a periodic cell of 12.58 by 12.58 Å at 120° (1.37 nm²) that is 27.5 Å high.", "dft": "Plane-wave PAW DFT in our DFT code, with a cutoff of 570 eV (around which the plane waves fade out), the Γ point alone, Gaussian smearing of 0.02 eV and a dipole correction. Each gas is one molecule in a box, at the same cutoff. Structures were converged on r²SCAN+rVV10's own forces, to 0.03 eV/Å unless a doubt says otherwise, by our optimiser, in which a learned potential only chooses the next point. Each energy is then a single point with a search for lower electronic states, magnetic ones included. The values in HSE06-D3(BJ), rev-vdW-DF2, RPBE and ωB97M-V are such single points on r²SCAN+rVV10's structures, and not those methods' own minima or saddles. RPBE has no dispersion term, so can put a state that dispersion binds, as it does a large adsorbed molecule, far too high.", "search": "Each changed surface was searched with the potential PET-MAD-S 1.6, learned from r²SCAN without spin, with D3(BJ) added, in 480 to 768 relaxations from random starts, short hot dynamics, ligands placed anew, hops of anions and hops of protons. Only forms in which every ligand is whole and bonded to the reacting atom, and no other metal atom has moved by over 1.6 Å, were counted. Those counts include a deeper search, from new starts and with more moves of anions, for the surface with 2 OiPr on its Al atom and 2 H on its O atoms, the surface with 3 OiPr on its Al atom and 3 H on its O atoms and the surface without its Al atom and with 3 H in its place. The vacancy was also searched without the limit on moves, which gained 0.1 eV at most. Molecules' shapes and spins were searched with the learned potential OrbMol-v2. DFT relaxed the lowest one or few of each, and its own lowest is given. A lower form may exist.", "crystal": "The bulk crystal is Al₂O₃ in the space group R-3c, relaxed in r²SCAN+rVV10, with a 5×5×5 mesh of k-points."}, "known_errors": ["This sort missed our check against whether acetylacetone etches oxide powders continuously, a little or not at all, which tests only an order. Over 9 cases, the energy of an atom's whole removal from one flat face in r²SCAN+rVV10 put 7 of 20 like pairs (35%) in the measured order, where the mark was 75% and chance gives 50%. So these energies alone don't tell which oxides an acid etches. No other acid was tested. Split afterwards, 4 of 6 pairs of one valence were right, but only 3 of the other 14. The likely reason is that these energies lack the entropy of the gas that is used up, and so favour a metal that takes more ligands.", "A search with twice the effort and another seed led DFT to a form of one of the changed surfaces over 0.1 eV lower in 11 of 46 repeated cases (by up to 1.33 eV). Those repeats were made without any deeper search. On halides, slabs with 1.5 to 2.1 times the atoms changed 12 cases' energies by 0.076 eV on average (2.1% of their mean size), and by at most 0.22. VASP, on the same structures and where it found the same total moments, changed 26 cases' energies by 0.035 eV on average (1.3% of their mean size), and by at most 0.18. A finer k-mesh changed 24 cases' energies by 0.007 eV on average (0.2% of their mean size), and by at most 0.08.", "With two or more ligands on the atom, one search alone can miss a far lower form. ", "Molecules and crystals passed our check of the changes between like cases, against measured or tabulated enthalpies, which include the vibrations that these energies lack. r²SCAN+rVV10's mean errors, with their shares of the enthalpies' mean size, were 0.17 eV (5%) for 19 sublimations of halides, 0.10 eV (9%) for 13 gaseous dimers and adducts, 0.31 eV (33%) for 9 gas reactions that each exchange two to four F for Cl (half of it from InF₃ alone) and 0.33 eV (35%) for 4 reactions that form gaseous acetylacetonates. In the first two groups its values mostly lie above the enthalpies. On r²SCAN+rVV10's structures the four shares were 4, 8, 50 and 52% in HSE06-D3(BJ); 11, 10, 39 and 46% in rev-vdW-DF2; 43, 42, 41 and 53% in RPBE; 4, 5, 35 and 24% in ωB97M-V.", "Energies are electronic ones, extrapolated to no smearing, with no zero-point, thermal or entropy terms and no spin–orbit coupling. They hold for this slab and coverage, and the slab's size wasn't varied for this case.", "These are differences between minima. No barrier was calculated, nor any decomposition of the ligands, and each gas is the one written molecule, though some would condense or form larger ones."], "values": [{"quantity": "energy to take up the last ligand from its acid", "definition": "[the surface with 2 OiPr on its Al atom and 2 H on its O atoms] + iPrOH → [the surface with 3 OiPr on its Al atom and 3 H on its O atoms]", "eV": {"r²SCAN+rVV10": -3.48, "HSE06-D3(BJ)": -3.49, "rev-vdW-DF2": -3.2, "RPBE": -2.17, "ωB97M-V": -3.5}, "agreement": "The 4 methods with dispersion agree on the sign, and span 0.30 eV, or 9% of r²SCAN+rVV10's value. RPBE, without dispersion, has the same sign as r²SCAN+rVV10."}, {"quantity": "energy for the atom to leave with its ligands", "definition": "[the surface with 3 OiPr on its Al atom and 3 H on its O atoms] → [the surface without its Al atom and with 3 H in its place] + Al(OiPr)₃", "eV": {"r²SCAN+rVV10": 7.62, "HSE06-D3(BJ)": 7.87, "rev-vdW-DF2": 7.0, "RPBE": 4.7, "ωB97M-V": 7.69}, "agreement": "The 4 methods with dispersion agree on the sign, and span 0.87 eV, or 11% of r²SCAN+rVV10's value. RPBE, without dispersion, has the same sign as r²SCAN+rVV10."}, {"quantity": "energy of the whole removal from this site", "definition": "[the starting surface] + 3 iPrOH → [the surface without its Al atom and with 3 H in its place] + Al(OiPr)₃", "eV": {"r²SCAN+rVV10": -0.53, "HSE06-D3(BJ)": -0.26, "rev-vdW-DF2": -0.48, "RPBE": -0.1, "ωB97M-V": -0.45}, "agreement": "The 4 methods with dispersion agree on the sign, and span 0.27 eV, or 51% of r²SCAN+rVV10's value. RPBE, without dispersion, has the same sign as r²SCAN+rVV10."}, {"quantity": "energy of the whole removal from the bulk crystal", "definition": "[one Al atom's share of the bulk crystal] + 3 iPrOH → Al(OiPr)₃ + 1.5 H₂O", "eV": {"r²SCAN+rVV10": 2.4, "HSE06-D3(BJ)": 2.5, "rev-vdW-DF2": 2.08, "RPBE": 1.6, "ωB97M-V": 2.38}, "agreement": "The 4 methods with dispersion agree on the sign, and span 0.42 eV, or 17% of r²SCAN+rVV10's value. RPBE, without dispersion, has the same sign as r²SCAN+rVV10."}], "notes": ["With 2 OiPr, the Al atom has moved 3.0 Å from its site.", "With 3 OiPr, the Al atom has moved 5.6 Å from its site."], "states": {"about": "All of these are r²SCAN+rVV10's, unless a key names another method. An atom's number is its place in the cell, and a bonded neighbour is any atom within about 1.3 times the sum of the covalent radii. A slab's gap and edges are those of the whole thin slab at its k-points, surface states and underside included, so they aren't the material's own. Where a molecule has no bound empty level, its LUMO is a state of its box. The dipole is the whole cell's, and is positive where its positive end is on top. Numbers differ from state to state. Positions are those of the reacting atom, its ligands and their bonded neighbours, or of the atoms around a vacancy, with the vacuum along +z.", "each": [{"state": "the starting surface", "formula": "Al₅₆O₈₄", "bonded_neighbours_Å": {"Al139": "O130 1.69, O126 1.69, O118 1.69"}, "bonds_that_tie_it_to_the_surface_Å": {"Al139": [1.69, 1.69, 1.69]}, "bader_charges_e": {"Al139": 2.55}, "gap_eV": {"r²SCAN+rVV10": 5.37, "HSE06-D3(BJ)": 6.18}, "band_edges_from_the_vacuum_eV": {"r²SCAN+rVV10": {"highest_filled": -6.65, "lowest_empty": -1.28}, "HSE06-D3(BJ)": {"highest_filled": -7.37, "lowest_empty": -1.19}}, "dipole_e_Å": 0.01}, {"state": "the surface with 2 OiPr on its Al atom and 2 H on its O atoms", "formula": "Al₅₆C₆H₁₆O₈₆", "other_starts_relaxed_by_dft_lie_higher_by_eV": [0.04], "bonded_neighbours_Å": {"Al139": "O130 1.78, O123 1.81, O154 1.87, O116 1.89, O143 1.89", "H141": "O118 0.96", "H142": "O126 0.97"}, "bonds_that_tie_it_to_the_surface_Å": {"Al139": [1.78, 1.81, 1.89]}, "ligands'_bonds_to_metal_atoms_Å": ["OiPr: O143–Al136 1.87, O143–Al139 1.89", "OiPr: O154–Al137 1.89, O154–Al139 1.87"], "rise_from_its_starting_place_Å": 0.96, "bader_charges_e": {"Al139": 2.58, "O143": -1.45, "O154": -1.45, "sum over the ligands": -1.73}, "gap_eV": {"r²SCAN+rVV10": 5.22, "HSE06-D3(BJ)": 5.97}, "dipole_e_Å": 0.54}, {"state": "the surface with 3 OiPr on its Al atom and 3 H on its O atoms", "formula": "Al₅₆C₉H₂₄O₈₇", "other_starts_relaxed_by_dft_lie_higher_by_eV": [0.05, 0.13], "bonded_neighbours_Å": {"Al139": "O165 1.90, O154 1.90, O142 1.90, O128 1.93, O121 1.93, O114 1.93", "H141": "O126 0.96", "H153": "O130 0.96", "H176": "O118 0.97"}, "bonds_that_tie_it_to_the_surface_Å": {"Al139": [1.93, 1.93, 1.93]}, "ligands'_bonds_to_metal_atoms_Å": ["OiPr: O142–Al137 1.85, O142–Al139 1.90", "OiPr: O154–Al135 1.85, O154–Al139 1.90", "OiPr: O165–Al134 1.85, O165–Al139 1.90"], "rise_from_its_starting_place_Å": 1.12, "bader_charges_e": {"Al139": 2.6, "O142": -1.45, "O154": -1.45, "O165": -1.45, "sum over the ligands": -2.59}, "gap_eV": {"r²SCAN+rVV10": 5.33, "HSE06-D3(BJ)": 6.08}, "band_edges_from_the_vacuum_eV": {"r²SCAN+rVV10": {"highest_filled": -5.84, "lowest_empty": -0.52}, "HSE06-D3(BJ)": {"highest_filled": -6.63, "lowest_empty": -0.55}}, "dipole_e_Å": 0.53}, {"state": "iPrOH", "formula": "C₃H₈O", "bonded_neighbours_Å": {"H1": "O2 0.96"}, "bader_charges_e": {"H1": 0.55, "O2": -1.11}}, {"state": "the surface without its Al atom and with 3 H in its place", "formula": "Al₅₅H₃O₈₄", "bonded_neighbours_Å": {"H140": "O130 0.96", "H141": "O126 0.97", "H142": "O118 0.96", "O130": "H140 0.96, Al111 1.80, Al102 1.89", "O118": "H142 0.96, Al107 1.80, Al104 1.89", "O126": "H141 0.97, Al112 1.79, Al105 1.86"}, "gap_eV": {"r²SCAN+rVV10": 5.38, "HSE06-D3(BJ)": 6.21}, "dipole_e_Å": 0.02}, {"state": "Al(OiPr)₃", "formula": "AlC₉H₂₁O₃", "other_starts_relaxed_by_dft_lie_higher_by_eV": [0.05], "bonded_neighbours_Å": {"Al1": "O2 1.68, O13 1.68, O24 1.68"}, "bader_charges_e": {"Al1": 2.54, "O2": -1.43, "O13": -1.43, "O24": -1.43}, "homo_lumo_gap_eV": {"r²SCAN+rVV10": 5.94, "HSE06-D3(BJ)": 6.66}}, {"state": "H₂O", "formula": "H₂O", "bonded_neighbours_Å": {"H1": "O2 0.96"}, "bader_charges_e": {"H1": 0.57, "O2": -1.14}}]}, "run_times": ["r²SCAN+rVV10 relaxation in our DFT code, with the learned potential PET-MAD choosing the steps, 8 runs (140 to 176 atoms): 36 to 526 s each on 16 vCPUs (AMD EPYC, Intel Xeon).", "r²SCAN+rVV10 single point in our DFT code, with a search for lower electronic states, 8 runs (140 to 176 atoms): 47 to 322 s each on 16 vCPUs (AMD EPYC, AMD EPYC 9755, Intel Xeon).", "search for low forms with the learned potential PET-MAD and D3(BJ), 9 runs (142 to 176 atoms): 1,550 to 7,932 s each on 16 vCPUs (AMD EPYC, Intel Xeon).", "search for low forms with the learned potential PET-MAD and D3(BJ) (140 atoms): 2,277 s on 32 vCPUs (Intel Xeon).", "rev-vdW-DF2 single point in our DFT code, with a search for lower electronic states, 5 runs (140 to 176 atoms): 32 to 132 s each on 16 vCPUs (AMD EPYC, Intel Xeon, Intel Xeon 6975P-C).", "RPBE single point in our DFT code, with a search for lower electronic states, 5 runs (140 to 176 atoms): 20 to 73 s each on 16 vCPUs (AMD EPYC, AMD EPYC 9755, Intel Xeon).", "HSE06-D3(BJ) single point in our DFT code, with a search for lower electronic states, 3 runs (140 to 142 atoms): 14 to 16 s each on one H200.", "ωB97M-V single point in our DFT code, with a search for lower electronic states, 2 runs (140 to 142 atoms): 20 to 26 s each on one H200.", "HSE06-D3(BJ) single point in our DFT code, with a search for lower electronic states, 2 runs (164 to 176 atoms): 15 to 19 s each on one H100.", "ωB97M-V single point in our DFT code, with a search for lower electronic states, 3 runs (142 to 176 atoms): 29 to 34 s each on one H100.", "search for a molecule's low forms with the learned potential OrbMol-v2, 3 runs (3 to 34 atoms): 8 to 201 s each on 8 vCPUs (AMD EPYC).", "r²SCAN+rVV10 relaxation of a molecule in our DFT code, with the learned potential OrbMol-v2 choosing the steps, 4 runs (3 to 34 atoms): 14 to 77 s each on 16 vCPUs (AMD EPYC, Intel Xeon).", "r²SCAN+rVV10 single point of a molecule in our DFT code, with a search for lower electronic states, 2 runs (3 to 12 atoms): 32 to 40 s each on 8 vCPUs (AMD EPYC).", "rev-vdW-DF2 single point of a molecule in our DFT code, with a search for lower electronic states, 2 runs (3 to 12 atoms): 18 to 24 s each on 8 vCPUs (AMD EPYC).", "RPBE single point of a molecule in our DFT code, with a search for lower electronic states, 2 runs (3 to 12 atoms): 11 to 14 s each on 8 vCPUs (AMD EPYC).", "HSE06-D3(BJ) single point of a molecule in our DFT code, with a search for lower electronic states, 2 runs (3 to 12 atoms): 20 to 32 s each on 8 vCPUs (AMD EPYC).", "a run of our DFT code that needed more memory (12 atoms): 41 s on 8 vCPUs (AMD EPYC).", "ωB97M-V single point of a molecule in our DFT code, with a search for lower electronic states (12 atoms): 16 s on one H200.", "r²SCAN+rVV10 single point of a molecule in our DFT code, with a search for lower electronic states, 2 runs (34 atoms): 71 to 167 s each on 16 vCPUs (Intel Xeon).", "rev-vdW-DF2 single point of a molecule in our DFT code, with a search for lower electronic states (34 atoms): 33 s on 16 vCPUs (AMD EPYC).", "RPBE single point of a molecule in our DFT code, with a search for lower electronic states (34 atoms): 25 s on 16 vCPUs (AMD EPYC).", "HSE06-D3(BJ) single point of a molecule in our DFT code, with a search for lower electronic states (34 atoms): 96 s on 16 vCPUs (Intel Xeon).", "ωB97M-V single point of a molecule in our DFT code, with a search for lower electronic states (34 atoms): 378 s on 16 vCPUs (Intel Xeon 6975P-C).", "ωB97M-V single point of a molecule in our DFT code, with a search for lower electronic states (3 atoms): 66 s on 8 vCPUs (AMD EPYC).", "r²SCAN+rVV10 single point of the bulk crystal in our DFT code, with a search for lower electronic states (10 atoms): 4 s on 16 vCPUs (AMD EPYC).", "rev-vdW-DF2 single point of the bulk crystal in our DFT code, with a search for lower electronic states (10 atoms): 5 s on 16 vCPUs (AMD EPYC).", "RPBE single point of the bulk crystal in our DFT code, with a search for lower electronic states (10 atoms): 4 s on 16 vCPUs (AMD EPYC).", "HSE06-D3(BJ) single point of the bulk crystal in our DFT code, with a search for lower electronic states (10 atoms): 13 s on one H200.", "ωB97M-V single point of the bulk crystal in our DFT code, with a search for lower electronic states (10 atoms): 15 s on one H200."]}